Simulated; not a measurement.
{"formula": "Fe4O5F3", "space_group": "Pc", "property": "magnetic ground state among collinear orders", "method": {"name": "r²SCAN+U (U = 2.5 eV on Fe)", "program": "dft", "known_error": "On oxides and halides with a U in our tests, it told rightly whether a magnet has a net moment or is an antiferromagnet in 158 of 184, missed measured ordered moments by 0.3 μB on average, and gave an order to 10 of 11 that really have none. Its competing phases and elements may have used any of our builds. Put on one zero, their energies agreed within 0.13 meV per atom in nine of ten, but about one magnetic run in fifty ended in another state."}, "notes": ["The moments are spins alone, and a site's is that within a sphere whose radius is about 0.4 of its atom's shortest bond.", "A label such as Fe1 counts that element's sites, in the structure's order.", "In our tests on oxides, the gap in r²SCAN with a U missed measured ones by 0.5 eV on average, and was about as often too wide as too narrow."], "caution": "Some of these results are doubtful; see the notes after them.", "values": {"magnetic_order": "antiferromagnetic", "kind_of_order_is_decided_in_this_method": true, "net_moment_μB_per_formula_unit": 0.0, "site_moments_μB": {"Fe1": [3.87, -3.87], "Fe2": [3.44, -3.44], "Fe3": [3.92, -3.92], "Fe4": [3.84, -3.84], "O1": [0.05, -0.05], "O2": [0.09, -0.09], "O3": [0.07, -0.07], "O5": [0.09, -0.09], "F1": [0.03, -0.03], "F2": [0.07, -0.07], "F3": [0.05, -0.05]}, "list_of_orders": [{"order": "the ground state's order (spins opposed in none of the Fe1–Fe2 pairs at 2.90 Å, all of the Fe2–Fe3 pairs at 2.90 Å, all of the Fe3–Fe4 pairs at 3.27 Å, all at 3.43 Å, none of the Fe2–Fe4 pairs at 3.55 Å, all of the Fe2–Fe3 pairs at 3.58 Å, all of the Fe2–Fe4 pairs at 3.59 Å and half of the Fe1–Fe3 pairs at 3.62 Å)", "energy_meV_per_magnetic_atom": -131}, {"order": "spins opposed in all of the Fe1–Fe2 pairs at 2.90 Å, none of the Fe2–Fe3 pairs at 2.90 Å, all of the Fe3–Fe4 pairs at 3.27 Å, all at 3.43 Å, all of the Fe2–Fe4 pairs at 3.55 Å, none of the Fe2–Fe3 pairs at 3.58 Å, none of the Fe2–Fe4 pairs at 3.59 Å and half of the Fe1–Fe3 pairs at 3.62 Å", "energy_meV_per_magnetic_atom": -127}, {"order": "spins opposed in none of the Fe1–Fe2 pairs at 2.90 Å, none of the Fe2–Fe3 pairs at 2.90 Å, none of the Fe3–Fe4 pairs at 3.27 Å, all at 3.43 Å, all of the Fe2–Fe4 pairs at 3.55 Å, all of the Fe2–Fe3 pairs at 3.58 Å, all of the Fe2–Fe4 pairs at 3.59 Å and all of the Fe1–Fe3 pairs at 3.62 Å", "energy_meV_per_magnetic_atom": -125}, {"order": "parallel spins", "energy_meV_per_magnetic_atom": 0}]}, "structure": {"cell": {"a": 5.516, "b": 4.59, "c": 10.162, "beta": 95.41}, "sites": [["Fe", "2a", 0, 0.1961, 0], ["Fe", "2a", 0.2422, 0.26, 0.7619], ["Fe", "2a", 0.4845, 0.2761, 0.5219], ["Fe", "2a", 0.7356, 0.2214, 0.2438], ["O", "2a", 0.2232, 0.0657, 0.5972], ["O", "2a", 0.2629, 0.435, 0.9264], ["O", "2a", 0.4987, 0.4598, 0.6936], ["O", "2a", 0.7173, 0.0453, 0.0783], ["O", "2a", 0.9842, 0.0403, 0.8255], ["F", "2a", -0.0029, 0.4566, 0.1727], ["F", "2a", 0.4778, 0.0541, 0.3424], ["F", "2a", 0.7702, 0.4508, 0.429]], "relaxed_in": "r²SCAN+U (U = 2.5 eV on Fe)", "starting_structure": "a calculated one from the Materials Project"}, "ground_state": {"method": "r²SCAN+U", "program": "dft", "energy_above_hull_meV_per_atom": 71}, "notes_on_the_results": {"notes": ["By their coarse meshes of k-points, the list's energies can be several meV off.", "Another structure of this formula, one from the Materials Project in space group Amm2, lies 5 meV per atom below the crystal.", "Spins are opposed in all of the Fe2–Fe3 pairs at 2.89 Å and in all of the Fe1–Fe4 pairs at 2.99 Å.", "This is the lowest state found from 62 collinear starts. The list's distances and energies, per Fe, are from rougher runs with fewer k-points, on the structure relaxed from parallel spins. With the two compared states relaxed and with the full k-points, this state lies 140 meV per Fe below parallel spins. The list leaves out further states, from −124 up.", "The electrons with a U may settle in several states, and this is the lowest that a search found in this cell."]}}